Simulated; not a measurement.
{"formula": "Mg3As2", "space_group": "Ia-3", "property": "point defect", "of": {"defect": "interstitial H"}, "method": {"name": "r²SCAN supercell at one k-point, searched from several starting structures in PBEsol, corrected for its size, and set against HSE06's band edges", "program": "VASP 6.6.1, with our DFT code for the band edges and the permittivity, and pydefect 0.10.1 for the correction", "known_error": "Hydrogen's levels were 0.07 eV from measured ones on average in eight semiconductors; formation energies were 0.5 eV off for Schottky and Frenkel pairs, nearly all in halides, and a like calculation of neutral oxygen vacancies was 0.8 eV off."}, "notes": ["Aligned by the mean electrostatic potential, HSE06's valence-band top lies 0.24 eV below r²SCAN's, and its conduction-band bottom 0.03 eV below r²SCAN's, whose gap is 1.85 eV with the supercell's settings. Unless it is said below, a deep level stays put while those edges move, so its depth changes by that edge's shift.", "H₂ is taken as no richer than at 1000 K and 1 bar, and all else is at 0 K.", "Only its likeliest places were calculated, so a lower one may have been missed. Only the nearest neighbours are listed, so longer bonds may be left out.", "The remaining notes are on the crystal's structure and ground state.", "The gap in r²SCAN is typically 20 to 30% too narrow, by our tests."], "structure": {"cell": {"a": 12.362}, "sites": [["Mg", "48e", 0.105, 0.1357, 0.6295], ["As", "8a", 0, 0, 0], ["As", "24d", 0.2722, 0, 0.25]], "relaxed_in": "r²SCAN", "starting_structure": "a calculated one from the Materials Project"}, "values": {"host_band_gap_eV": 2.05, "stable_charges": [1, -1], "transition_levels": [{"charges": "+1/-1", "above_valence_band_eV": 1.1, "below_conduction_band_eV": 0.95}], "formation_energy_with_fermi_level_at_valence_band_top_eV": {"+1": 0.48, "-1": 2.69}, "formation_energy_with_fermi_level_in_mid_gap_eV": 1.5, "growth_for_these_energies": {"favours_the_defect": "most", "chemical_potentials_from_elements_at_0_K_eV": {"H": -0.71}, "in_equilibrium_with": ["H₂ gas at 1000 K and 1 bar"]}}, "ground_state": {"method": "r²SCAN", "program": "our DFT code", "energy_above_hull_meV_per_atom": 0, "magnetic_order": "none"}, "notes_on_the_results": {"notes": ["Charges from +1 to −1 were calculated, in a supercell of 80 atoms whose images lie 12.4 Å apart. There, at one mean-value k-point, away from Γ, VASP relaxed 13 defect structures with PBEsol, and then, with r²SCAN, the best at each charge that the defect held. A relaxation stops, often at its first step in the second functional, once it is predicted to gain under 4 meV more in the first or 8 meV in the second, and that gain is counted. One that runs out of steps may have up to 50 meV left. The size correction (after Kumagai and Oba) uses a static permittivity of 11.7.", "The level (+1/−1) takes more than one electron at once (negative U), and there the charge 0 lies 0.91 eV higher by a hydrogen-like estimate.", "At a charge of +1, it has 1 As at 1.56 Å. At a charge of −1, it has 2 Mg at 1.92 Å."]}, "run_times": {"this_property": ["Our DFT code, r²SCAN single point (40 atoms, 3×3×3 k-mesh): 24 s on 4 vCPUs (Intel Xeon).", "Our DFT code, HSE06 single point (40 atoms, 2×2×2 k-mesh): 64 s on 32 vCPUs (Intel Xeon).", "Our DFT code, r²SCAN single point with band energies (40 atoms, 3×3×3 k-mesh, bands at 4 k-points): 10 s on 16 vCPUs (Intel Xeon).", "Our DFT code, r²SCAN DFPT Γ-point phonons, permittivity and Born charges with their ground state (40 atoms, 3×3×3 k-mesh, further k-points of its own for the field's response): 2.6 min on 16 vCPUs (AMD EPYC).", "pydefect, finite-size charge corrections, 13 runs: 2 to 3 s each on 4 vCPUs (AMD EPYC), summing to 32 s.", "Its runs, timed or not, include those on the perfect crystal, and any on an element, but not those behind its hull of competing phases."]}}